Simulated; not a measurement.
{"formula": "Hf4AgIn", "space_group": "Cmmm", "property": "orbital make-up of the electronic states", "method": {"name": "r²SCAN, with Löwdin's projections of the states", "program": "our DFT code", "known_error": "In our tests on 61 crystals, our DFT code and VASP agreed within 0.05 eV on a centre and 1 point on a share nine times in ten, but another choice of orbitals often changes a share by 10 to 60% of itself, and typically moves a centre by 0.1 eV, or by 0.3 for an early metal's d and 0.7 for a metal's p."}, "notes": ["Our DFT code projects the states on free atoms' orbitals, made orthogonal by Löwdin's method, and our own script averages over energy, so counts and shares are approximate.", "A shell's centre is the mean energy of the middle 80% of its filled states, over all its element's atoms, and its marks are the means around their 10% and 90% points. Its count includes its share of the bonds, so a formally empty shell has one too.", "Energies are from the Fermi level, and states are counted down to −12 eV, or −17 for Hf 5d, In 5s and In 5p. A shell may have gaps between its marks, so its centre is a mean and needn't be a level. Weight in a distant band can pull a mark far out, and the centre too.", "Densities of states are of both spins, and are converged to about 5%, except beside narrow peaks and in dips. Those at the Fermi level are averaged over about 0.1 eV, so beside a steep edge they take in its tail.", "The rest of the states lies in shells that aren't named, such as most elements' outer s, or in no orbital, as between the atoms. Most metals' empty p shells aren't projected on, so their neighbours' counts and shares take in part of that weight.", "These states are calculated without spin–orbit coupling, which would split Hf 5d and In 5p."], "structure": {"cell": {"a": 4.342, "b": 13.483, "c": 4.339}, "sites": [["Hf", "4i", 0, 0.3298, 0], ["Hf", "4j", 0, 0.1691, 0.5], ["Ag", "2a", 0, 0, 0], ["In", "2c", 0.5, 0, 0.5]], "relaxed_in": "r²SCAN", "starting_structure": "a calculated one from the Alexandria database"}, "values": {"filled_shells": {"Hf 5d": {"electrons_per_atom": 3.1, "centre_eV": -1.76, "lower_mark_eV": -4.0, "upper_mark_eV": -0.4}, "Ag 4d": {"electrons_per_atom": 9.7, "centre_eV": -5.15, "lower_mark_eV": -5.5, "upper_mark_eV": -4.1}, "In 5s": {"electrons_per_atom": 1.2, "centre_eV": -6.17, "lower_mark_eV": -7.9, "upper_mark_eV": -2.6}, "In 5p": {"electrons_per_atom": 2.6, "centre_eV": -2.67, "lower_mark_eV": -5.6, "upper_mark_eV": -0.4}}, "states_at_the_fermi_level_per_eV_per_atom": 0.68, "mean_states_per_eV_per_atom_in_ranges_from_the_fermi_level": {"−1.5 to 0 eV": 0.82, "−0.3 to 0 eV": 0.77, "0 to 0.3 eV": 0.62, "0 to 1.5 eV": 0.72}, "shares_at_the_fermi_level_percent": {"Hf 5d": 75, "In 5p": 13, "Ag 4d": 1, "In 5s": 1, "the rest": 10}, "states_at_the_fermi_level_per_eV_per_atom_of_its_element": {"Hf 5d": 0.77, "Ag 4d": 0.057, "In 5s": 0.021, "In 5p": 0.54}}, "ground_state": {"method": "r²SCAN", "program": "our DFT code", "energy_above_hull_meV_per_atom": 26, "magnetic_order": "none"}, "notes_on_the_results": {"notes": ["Within 1.5 eV of the Fermi level the density of states, per eV and atom and averaged over about 0.1 eV, is highest (1.09) at +0.50 eV. It stays above half of that from −0.33 to +0.88 eV. Within 1.5 eV of the Fermi level it is lowest (0.40) at +1.00 eV.", "The remaining notes are on the crystal's structure and ground state.", "Started from a learned potential's guess instead, DFT relaxes the crystal into another form, with space group Cmmm and 21.39 Å³ per atom, which is 14 meV per atom lower.", "Another structure of this formula, one from Alexandria in space group Cmmm too, with much the same sites, lies 14 meV per atom below the crystal."]}, "run_times": {"this_property": ["Our DFT code, r²SCAN single point with density of states (6 atoms, 648 k-points, 3,840-point k-mesh for the density of states): 31 s on 16 vCPUs (AMD EPYC)."]}}